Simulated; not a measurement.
{"defect": "N in place of O", "place": "2.1 Å from the electrode's outer plane at interface 1", "stack": "amorphous HfO₂ between TaN(001) electrodes with 4.8 more O per nm²", "series": ["N in place of O, in a stack of amorphous HfO₂ between TaN(001) electrodes with 4.8 more O per nm², by its depth", "Impurities in place of O at interface 1, in a stack of amorphous HfO₂ between TaN(001) electrodes with 4.8 more O per nm², by the element", "N in place of O at the interface, for amorphous HfO₂ between electrodes, by the electrode"], "model": "The clean cell has 313 atoms and an area of 126 Å², with sides of 11.2 and 11.2 Å. It repeats the electrode and the oxide with no vacuum, so it's a shorted capacitor with two interfaces, whose outer planes of metal are 19.8 Å apart. The electrode is 5 atomic planes of stoichiometric rock-salt TaN(001). It has r²SCAN's lattice. The oxide has 6 O atoms beyond its formula for each interface. So thin a glass lies partly in layers along the electrodes. The learned potential PET-MAD melted the oxide and cooled it over 19 ps to its bulk's density, with springs that kept the electrode whole and the layers from mixing. r²SCAN took the lowest of 3 such stacks, tried 14 local disturbances on it (none of the last round lowered it by over 0.06 eV), and relaxed its atoms and period. It is one model, and a real interface has many structures. A barrier comes from a straight line through the oxide's inner potentials, extended towards the metal, though in a glass they can bend. ", "method": "Plane-wave PAW DFT, with waves that fade out about a cutoff of 510 eV and end at 561, a shifted 2×2×1 k-mesh and 0.2 eV of Gaussian smearing, extrapolated to none. The meta-GGA r²SCAN relaxed all the atoms. The screened hybrid HSE06, the meta-GGA LAK and the GGA PBEsol are single points on its structures. Each functional's last run had a search for lower electronic states, and a free spin unless a note says otherwise. A hybrid gives the oxide the widest gap of these, and is the least suited to the metal. The learned potential PET-MAD relaxed 14 starts at this site. r²SCAN relaxed 2 of the resulting forms. Before r²SCAN's lowest form was chosen, another learned potential relaxed 64 distortions of the best so far, and r²SCAN relaxed 1 of the new forms that it gave. The lattice is the clean stack's. Every formation energy includes r²SCAN's step to a 4×4×1 mesh, which is +0.05 eV. The oxide's band edges are its bulk's in the same functional, lined up by the potential at its inner atoms. A glass's lie in the tails of its bands. The cell is neutral, so any charge on the defect comes from the electrodes, whose Fermi level sets it. Every value is for this cell's 8.0 × 10¹³ defects per cm², with no correction to a lone defect. Inside the oxide that density favours smaller charges, lowers a positive defect's levels and raises a negative one's. No value has vibrations or temperature.", "known_errors": "Against 10 measured barriers for electrons, in stacks with stoichiometric interfaces, HSE06 was 1.34 eV off on average (42% of their size), mostly too low. That failed our check, as it did no better between like cases than predicting no change. Against 8 measured barriers for electrons, in stacks with oxidised interfaces, HSE06 was 0.80 eV off on average (25% of their size), mostly too low. That failed our check, as it did no better between like cases than predicting no change. A defect's shift of the barrier had the measured sign in 9 of 9 cases in HSE06, as a median over sites, though 7 of those medians were under 0.1 eV. No formation energy or size of a shift was checked. Where this model's barriers differ from a real gate's, a defect inside the oxide can take another charge there, and its energy differs by about its charge times that. In r²SCAN, doubling the cell's area (at one k-point) lowered the formation energies of charged defects inside the oxide by 0.07 to 0.21 eV in HfO₂ (four cases, averaging 3.5% of their mean size) and by 0.4 to 0.5 eV in SiO₂ (three, 23%). It moved two in amorphous Al₂O₃ by −0.1 and +0.7 eV, the second of which had rebuilt the small cell's glass, and two at an interface by up to 0.06 eV. A harder search, from other random starts, agreed within 0.02 eV in 22 of 23 sampled cases, and lowered one O vacancy in a glass by 1.4 eV (23%). Both used only PET-MAD. Further starts from another learned potential lowered 5 of 50 cases by over 0.1 eV, by a median of 0.4 eV (19%) and up to 4.8, and the method says whether this case had those. No search annealed, so a lower form can still be missed, above all in a glass.", "conventions": "A formation energy exchanges atoms with N₂ molecules and O₂ molecules. Edges and peaks count from the Fermi level, and the near atoms' places from the defect, with z rising through the oxide from interface 1 to 2. The barrier runs from the Fermi level to the oxide's conduction edge. The bands' shift fades towards a far electrode because the two are shorted. The barrier's shift follows that of the bands back to the nearer interface, and a positive one raises the electrode's effective work function. A peak is one in the density of Kohn–Sham states on the oxide's atoms near the defect, between −5 and +2.8 eV, and isn't a charge transition level. An orbital of both spins that lay wholly on those atoms would count as two states.", "the_site_in_the_clean_stack_in_r²SCAN": [{"atom": "O263", "bonds_angstrom": ["Ta 2.07", "Hf 2.12", "Hf 2.13"], "bader_charge": -1.33}], "formation_energy_eV": {"HSE06": 2.94, "LAK": 3.09, "r²SCAN": 3.0, "PBEsol": 2.9}, "electron_barrier_of_the_clean_interface_eV": {"HSE06": 1.71, "LAK": 1.32, "r²SCAN": 1.32, "PBEsol": 1.1}, "agreement_of_the_functionals": {"formation_energy": "the same sign in all, with a spread of 0.19 eV, or 6% of its mean size", "shift_of_the_barrier": "the same sign in all, with a spread of 0.01 eV"}, "relaxed_structure": {"r²SCAN": {"bonds_angstrom": {"N314": {"Ta126": 1.85, "Hf189": 2.14, "Hf270": 2.19}}, "new_bonds_between_host_atoms_angstrom": {"Hf223–O243": 2.27, "Hf292–O307": 2.49}, "broken_bonds_angstrom": {"Hf173–O197": 3.01, "Hf189–O243": 3.07}, "largest_move_of_a_host_atom_angstrom": {"within 5 Å": 1.02, "beyond": 0.36}, "near_atoms_angstrom": {"N314": [0.0, 0.0, 0.0], "Ta126": [-0.31, -0.02, -1.82], "Hf189": [0.29, -1.89, 0.95], "Hf270": [0.79, 1.43, 1.47], "O288": [1.14, -0.53, 2.35], "O197": [-1.23, 0.95, 2.22], "N114": [1.88, 0.23, -2.14], "O294": [1.67, 2.44, -0.14], "N122": [0.14, -2.0, -2.33], "O138": [-1.32, -1.64, 2.25], "O307": [2.32, -2.05, -0.1], "N115": [-0.83, 2.05, -2.22], "N106": [-2.42, -0.49, -2.1], "O176": [-3.14, 0.86, 0.4], "O302": [-0.45, -3.39, -0.34], "Ta109": [-2.87, 1.56, -1.38], "O175": [-0.29, 3.18, 1.59]}}}, "other_minima_without_the_electronic_search": {"r²SCAN": [{"eV_higher": 0.11, "bonded_to": "two Hf and one Ta"}, {"eV_higher": 0.77, "bonded_to": "two Hf and one Ta"}]}, "electrons": {"HSE06": {"oxide_edges_nearest_the_defect_in_the_clean_stack_eV": {"valence": -3.85, "conduction": 1.71}, "those_edges_as_the_layer_of_defects_shifts_them_eV": {"valence": -3.79, "conduction": 1.77}, "peaks_that_it_adds_in_that_gap": [{"eV": -3.67, "state": "filled", "states_on_the_near_atoms": 2.0, "mostly_on": ["N314", "O197", "O302"]}], "bader_electrons_gained_by_the_electrode": -0.32, "bader_charges": {"N314": -1.6, "Ta126": 2.35, "Hf189": 2.71, "Hf270": 2.73}, "their_changes_from_the_clean_stack": {"Ta126": 0.2, "Hf189": -0.06, "Hf270": -0.03}, "spin_on_the_near_atoms_muB": 0.0, "shift_of_the_oxide's_bands_eV_by_distance_from_that_interface": {"5 Å": 0.06, "8 Å": 0.03, "10 Å": 0.04, "13 Å": 0.03, "16 Å": 0.02}}, "LAK": {"oxide_edges_nearest_the_defect_in_the_clean_stack_eV": {"valence": -3.26, "conduction": 1.32}, "those_edges_as_the_layer_of_defects_shifts_them_eV": {"valence": -3.22, "conduction": 1.37}, "peaks_that_it_adds_in_that_gap": "none found", "bader_electrons_gained_by_the_electrode": -0.34, "bader_charges": {"N314": -1.62, "Ta126": 2.42, "Hf189": 2.72, "Hf270": 2.74}, "their_changes_from_the_clean_stack": {"Ta126": 0.21, "Hf189": -0.05, "Hf270": -0.02}, "spin_on_the_near_atoms_muB": 0.0, "shift_of_the_oxide's_bands_eV_by_distance_from_that_interface": {"5 Å": 0.05, "8 Å": 0.03, "10 Å": 0.04, "13 Å": 0.02, "16 Å": 0.02}}, "r²SCAN": {"oxide_edges_nearest_the_defect_in_the_clean_stack_eV": {"valence": -3.12, "conduction": 1.32}, "those_edges_as_the_layer_of_defects_shifts_them_eV": {"valence": -3.08, "conduction": 1.37}, "peaks_that_it_adds_in_that_gap": "none found", "bader_electrons_gained_by_the_electrode": -0.31, "bader_charges": {"N314": -1.57, "Ta126": 2.31, "Hf189": 2.67, "Hf270": 2.68}, "their_changes_from_the_clean_stack": {"Ta126": 0.19, "Hf189": -0.06, "Hf270": -0.03}, "spin_on_the_near_atoms_muB": 0.0, "shift_of_the_oxide's_bands_eV_by_distance_from_that_interface": {"5 Å": 0.05, "8 Å": 0.03, "10 Å": 0.03, "13 Å": 0.02, "16 Å": 0.01}}, "PBEsol": {"oxide_edges_nearest_the_defect_in_the_clean_stack_eV": {"valence": -2.79, "conduction": 1.1}, "those_edges_as_the_layer_of_defects_shifts_them_eV": {"valence": -2.74, "conduction": 1.15}, "peaks_that_it_adds_in_that_gap": "none found", "bader_electrons_gained_by_the_electrode": -0.29, "bader_charges": {"N314": -1.49, "Ta126": 2.18, "Hf189": 2.55, "Hf270": 2.57}, "their_changes_from_the_clean_stack": {"Ta126": 0.17, "Hf189": -0.06, "Hf270": -0.03}, "spin_on_the_near_atoms_muB": 0.0, "shift_of_the_oxide's_bands_eV_by_distance_from_that_interface": {"5 Å": 0.05, "8 Å": 0.02, "10 Å": 0.03, "13 Å": 0.02, "16 Å": 0.01}}}, "run_times": ["search of the defect's forms with the learned potential PET-MAD (313 atoms): 504 s on 16 vCPUs (AMD EPYC).", "relaxation with r²SCAN, 5 runs (313 atoms): 172 to 801 s each on 32 vCPUs (AMD EPYC, Intel Xeon).", "single point with r²SCAN, 4 runs (313 atoms): 462 to 2,838 s each on 32 vCPUs (AMD EPYC, Intel Xeon).", "relaxations with a learned potential, and not DFT (313 atoms): 15 s on one shared H100.", "single point with HSE06, 2 runs (313 atoms): 318 to 407 s each on one H200.", "single point with LAK, 2 runs (313 atoms): 1,444 to 3,189 s each on 32 vCPUs (AMD EPYC, Intel Xeon).", "single point with PBEsol, 2 runs (313 atoms): 758 to 2,060 s each on 32 vCPUs (AMD EPYC, Intel Xeon)."]}